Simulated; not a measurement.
{"formula": "MgSiO3", "space_group": "Pbcn", "property": "electric field gradients and quadrupole couplings", "method": {"name": "r²SCAN", "program": "dft", "known_error": "In our tests on 74 crystals, 83 quadrupole couplings of various elements lay typically 10% from the measured ones, and within 25% four times in five, though small ones can be far off."}, "notes": ["The gradients are for atoms at rest. Vzz is the tensor's principal value of largest size. A coupling is the size of eQVzz/h, for the isotope's tabulated quadrupole moment Q (Stone, IAEA, INDC(NDS)-0833, 2021). A site's number counts its element's sites in the structure's order.", "The remaining notes are on the crystal's structure and ground state.", "A real form can lie above another if it is made at high pressure or temperature. DFT can also misrank two forms, as r²SCAN puts rutile above anatase, and hcp Co above bcc.", "The gap in r²SCAN is typically 20 to 30% too narrow, by our tests."], "caution": "The crystal's structure or ground state is in some doubt; see the notes after the results.", "values": {"sites": {"Mg1": {"Vzz_1e21_V_per_m2": -0.46, "asymmetry": 0.21, "Vzz_axis": "at 67° to its shortest bond (to O)", "isotope": "25Mg", "quadrupole_coupling_size_MHz": 2.21, "highest_NQR_line_MHz": 0.657}, "Mg2": {"Vzz_1e21_V_per_m2": -2.17, "asymmetry": 0.21, "Vzz_axis": "towards a neighbouring O", "isotope": "25Mg", "quadrupole_coupling_size_MHz": 10.4, "highest_NQR_line_MHz": 3.1}, "Si": {"Vzz_1e21_V_per_m2": -4.05, "asymmetry": 0.43}, "O1": {"Vzz_1e21_V_per_m2": 4.87, "asymmetry": 0.24, "isotope": "17O", "quadrupole_coupling_size_MHz": 3.01, "highest_NQR_line_MHz": 0.894}, "O2": {"Vzz_1e21_V_per_m2": 4.73, "asymmetry": 0.37, "isotope": "17O", "quadrupole_coupling_size_MHz": 2.93, "highest_NQR_line_MHz": 0.857}, "O3": {"Vzz_1e21_V_per_m2": 7.91, "asymmetry": 0.6, "isotope": "17O", "quadrupole_coupling_size_MHz": 4.9, "highest_NQR_line_MHz": 1.39}}}, "structure": {"cell": {"a": 9.264, "b": 8.727, "c": 5.318}, "sites": [["Mg", "4c", 0, 0.0962, 0.25], ["Mg", "4c", 0, 0.7372, 0.25], ["Si", "8d", 0.2078, 0.4088, 0.0662], ["O", "8d", 0.1181, 0.0939, 0.5783], ["O", "8d", 0.123, 0.2502, 0.0696], ["O", "8d", 0.1505, 0.5247, 0.2899]], "relaxed_in": "r²SCAN", "starting_structure": "a calculated one from the Materials Project"}, "ground_state": {"method": "r²SCAN", "program": "dft", "energy_above_hull_meV_per_atom": 6, "magnetic_order": "none"}, "notes_on_the_results": {"notes": ["The remaining notes are on the crystal's structure and ground state.", "The crystal's relaxation moved far from the starting structure.", "The crystal lies 6 meV per atom above another structure of this formula, a measured one (COD 1548551) in space group P2_1/c."]}, "run_times": {"this_property": ["r²SCAN single point with electric field gradients (40 atoms, 90 k-points): 13 s on 16 vCPUs (Intel Xeon)."]}}